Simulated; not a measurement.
{"formula": "RaY2Mn2O7", "space_group": "I4/mmm", "property": "band gap", "method": {"name": "HSE06, without phonons or spin–orbit coupling", "program": "dft", "known_error": "In our tests HSE06 and r²SCAN disagreed on which magnets are half-metals, as on Co₂MnSi and Co₂FeSi, and we have no test of one spin's gap against measurement."}, "notes": ["HSE06 exaggerates a metal's splitting of the spins, and can make a half-metal of one that really has no such gap, or no moments.", "The calculation keeps the crystal's symmetry, so it could miss a gap that needs orbitals or charges to order, or atoms to pair.", "The remaining notes are on the crystal's structure and ground state.", "Nearly all the compounds of Ra from which the hull is built are copies of like elements' compounds, so a missing competing phase is likelier than usual.", "r²SCAN+U can choose the wrong magnetic order, or give one to a crystal that really has none."], "caution": "The crystal's structure or ground state is in some doubt; see the notes after the results.", "structure": {"cell": {"a": 3.916, "c": 20.033}, "sites": [["Ra", "2a", 0, 0, 0], ["Y", "4e", 0, 0, 0.1834], ["Mn", "4e", 0, 0, 0.3949], ["O", "2b", 0, 0, 0.5], ["O", "4e", 0, 0, 0.2899], ["O", "8g", 0, 0.5, 0.1143]], "relaxed_in": "r²SCAN+U (U = 1.7 eV on Mn)", "starting_structure": "a guess, made by putting other elements into another crystal's structure, with its cell estimated from like compounds, by learned potentials and a fit to DFT's volumes"}, "values": {"band_gap_eV": 0.0, "gap_of_one_spin_eV": 4.17, "sizes_of_the_largest_moments_within_atomic_spheres_μB": {"Mn": 3.49}}, "ground_state": {"method": "r²SCAN+U", "program": "dft", "energy_above_hull_meV_per_atom": 70, "band_gap_eV": 0.0, "band_gap_with_spin_orbit_eV": 0.0, "magnetic_order": "ferromagnetic", "kind_of_order_is_decided_in_this_method": false}, "notes_on_the_results": {"notes": ["It is a half-metal in HSE06: the minority spin has a gap of 4.17 eV, with the Fermi level about 1.9 eV above the gap's lower edge.", "In r²SCAN+U it is a half-metal too.", "The remaining notes are on the crystal's structure and ground state.", "The magnetic order is undecided, since the lowest states are too close to rank with confidence.", "The Mn ions lie on a symmetry axis and, by a rough count from the net moment, may have their d level partly filled, and no run started from a Jahn–Teller distortion that alternates from ion to ion. So r²SCAN+U could have missed a gap that needs such a distortion, or an order of the orbitals or charges.", "The crystal comes out as a metal with its U, which suits insulators: a U favours moments, and an order of charges or orbitals that would open a gap can be missed."]}, "run_times": {"this_property": ["HSE06 single point with band energies, 2 runs (12 atoms, 147 k-points, bands at 6 k-points, spin-polarised): 46 to 58 s each on 32 vCPUs (Intel Xeon).", "PBEsol+U single point, 6 runs (12 atoms, 25 k-points, spin-polarised): 10 to 17 s each on 4 vCPUs (Intel Xeon), summing to 82 s.", "PBEsol+U search for the lowest filling of the orbitals (12 atoms, 25 k-points, spin-polarised, light settings): 33 s on 4 vCPUs (Intel Xeon).", "Together these used 63 vCPU-minutes."]}}